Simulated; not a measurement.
{"material": "amorphous Sn₇₂Al₁₉Ga₉ oxide", "family": "amorphous oxide semiconductors", "design": {"base": "Sn", "second": "Al", "second_percent": 19, "third": "Ga", "third_percent": 9, "fourth": null, "fourth_percent": 0}, "nominal_atomic_percent": {"Al": 6.64, "Ga": 3.15, "O": 65.03, "Sn": 25.17}, "method": "One cell of this glass, which learned potentials quenched from the melt and DFT then relaxed. One cell's values scatter about the glass's. Springs kept the hot anions from pairing. So fast a quench leaves more disorder than a real glass has, and the composition may really crystallise or unmix. VASP then calculated the cells in r²SCAN+rVV10 at one k-point, without spin. A cell counts as relaxed if no force is over 0.15 eV/Å. A learned potential proposes how the ions follow a strain or a field, and directions in which it slides are pinned. That can leave one cell's modulus a fifth too high. The moduli are Voigt's averages, an upper bound. Neighbours are counted within 1.32 times the cation's usual distance to its three nearest anions, and their means are over the cations. The mean bond length averages each kind of bond's median. The formation energy is from the elements' crystals and molecules, whose runs had their own cutoff and k-meshes, with no correction. The electrons' responses are plain r²SCAN's. ε∞ is from our DFT code, by perturbation theory on a 3×3×3 mesh, with the cells as VASP had relaxed them. The ions' part of κ is VASP's, with Born charges from a finite field at one k-point. The spectrum is VASP's, of independent electrons on a 3×3×3 mesh, with the empty bands raised by HSE06's shift. Tauc's line is fitted where α is 30,000 to 200,000 per cm, and no gap is given where it ends well below the cells' lowest transitions. The index is at 633 nm, from our DFT code's ε∞, with that spectrum's dispersion.", "check_against_measurements": {"summary": "Against measurements on dense films and bulk glasses of oxides and oxynitrides, this method's mean error, and its root-mean-square error in a change, were: density 1% low and 5% (45 cases); Young's modulus 18% low and 21% (29 cases); index 1% high and 3% (34 cases); dielectric constant κ 3% low and 37% (76 cases); Tauc gap 13% low and 23% (31 cases, and 1 with no value). Over amorphous materials of all sorts, they were 1% high and 2% for 50 bond lengths, and 1% high and 13% for 53 coordination numbers. No formation energy or thermal conductivity was compared. Those cases had ε∞ from VASP's finite field at one k-point, so the index and κ with our DFT code's ε∞ haven't been compared with measurements.", "properties": {"density": {"bar": "met", "least_change_taken_as_resolved": "12%"}, "Young's modulus": {"bar": "missed, with an error in a change of 21% (23% among films), against a bar of 11% and 64% for predicting no change", "least_change_taken_as_resolved": "26%"}, "refractive index": {"bar": "missed, with an error in a change of 4.1% among films, against a bar of 3.5% and 19% for predicting no change", "least_change_taken_as_resolved": "7%"}, "dielectric constant κ": {"bar": "missed, with an error in a change of 37% (45% among films), against a bar of 15% and 90% for predicting no change", "least_change_taken_as_resolved": "57%"}, "mean bond length": {"bar": "missed, with an error in a change of 2.7% among films, against a bar of 2% and 22% for predicting no change", "least_change_taken_as_resolved": "4%"}, "mean coordination number": {"bar": "missed, with an error in a change of 13% (15% among films), against a bar of 10% and 69% for predicting no change", "least_change_taken_as_resolved": "17%"}}}, "atoms_in_the_cell": {"Al": 6, "Ga": 4, "O": 65, "Sn": 25}, "density_g_per_cm3": 6.019, "youngs_modulus_gpa": 133.588, "mean_coordination": 5.486, "mean_bond_length_angstrom": 2.015, "formation_energy_ev_per_atom": -1.985, "static_dielectric_constant": 13.419, "refractive_index": 2.051, "bulk_modulus_gpa": 112.806, "shear_modulus_gpa": 51.276, "electronic_dielectric_constant": 4.034, "hse06_gap_between_levels_at_gamma_ev": 2.647, "failures": [], "structure_from_the_learned_potential": {"cubic_cell_side_angstrom": 10.723, "positions_angstrom": {"Al": [[8.893, 5.34, 3.338], [0.443, 1.044, 1.012], [4.917, 1.931, 8.343], [5.793, 6.27, 3.715], [2.488, 9.495, 5.059], [2.768, 5.072, 5.235]], "Ga": [[0.075, 8.858, 6.36], [10.16, 2.229, 3.387], [10.647, 4.117, 5.385], [6.531, 9.005, 1.752]], "O": [[8.029, 5.036, 7.694], [0.654, 7.434, 7.644], [10.246, 5.49, 2.221], [1.186, 1.986, 7.554], [3.901, 6.41, 5.273], [6.124, 6.114, 10.267], [10.409, 2.648, 1.546], [2.206, 1.094, 0.988], [8.372, 4.565, 0.124], [7.345, 5.804, 2.726], [10.558, 1.1, 9.965], [4.904, 3.979, 0.212], [8.957, 7.147, 9.362], [0.453, 6.405, 10.582], [4.988, 5.738, 7.695], [7.623, 2.116, 10.268], [10.305, 3.966, 9.335], [8.696, 1.047, 3.416], [8.655, 2.005, 7.533], [10.628, 8.279, 2.238], [9.378, 6.688, 4.361], [3.557, 8.29, 8.429], [6.38, 7.185, 5.182], [5.382, 7.65, 2.507], [4.814, 1.127, 10.017], [9.002, 7.859, 6.704], [5.967, 0.519, 7.681], [4.086, 1.687, 6.714], [9.945, 10.211, 7.492], [1.12, 5.326, 4.677], [9.717, 9.499, 4.913], [9.263, 3.826, 4.172], [6.192, 3.225, 8.169], [10.609, 4.698, 7.077], [4.191, 9.269, 5.766], [6.315, 8.187, 7.793], [3.591, 3.176, 8.93], [5.676, 8.919, 10.621], [6.712, 3.081, 2.357], [4.939, 5.129, 2.586], [4.215, 2.048, 2.116], [2.822, 9.158, 3.284], [7.158, 10.098, 5.717], [1.269, 8.132, 5.015], [8.004, 8.123, 0.698], [1.562, 10.117, 6.515], [2.387, 4.005, 6.608], [0.758, 9.0, 9.902], [0.569, 2.457, 4.883], [1.774, 3.697, 10.636], [3.369, 6.872, 10.708], [3.036, 0.576, 4.558], [0.483, 0.599, 2.843], [3.265, 3.532, 4.419], [2.28, 6.422, 2.573], [7.21, 0.027, 1.185], [2.698, 0.253, 9.034], [9.881, 10.274, 0.975], [7.961, 9.864, 9.18], [7.833, 9.06, 3.165], [6.061, 4.593, 4.864], [2.476, 5.583, 8.682], [3.36, 9.507, 0.877], [5.884, 1.744, 4.525], [5.369, 10.381, 2.883]], "Sn": [[4.138, 9.87, 9.767], [0.63, 6.905, 3.539], [0.86, 0.16, 8.408], [6.603, 4.783, 1.104], [1.857, 7.395, 9.295], [4.762, 7.573, 6.726], [6.808, 1.112, 2.781], [8.007, 0.133, 7.402], [8.342, 3.387, 8.97], [8.561, 0.462, 10.502], [3.475, 2.468, 0.184], [9.682, 6.323, 7.715], [8.052, 8.275, 5.014], [3.372, 0.188, 2.484], [7.067, 7.881, 9.591], [1.522, 3.777, 8.461], [2.345, 2.1, 5.786], [10.599, 4.466, 0.549], [9.7, 9.972, 3.007], [10.004, 8.033, 0.286], [4.989, 3.365, 3.518], [4.291, 5.359, 9.608], [5.235, 0.267, 5.769], [6.317, 4.591, 6.777], [3.488, 7.734, 1.857]]}}, "structure_relaxed_by_dft": {"cubic_cell_side_angstrom": 10.707, "positions_angstrom": {"Al": [[8.877, 5.337, 3.333], [0.437, 1.041, 1.003], [4.899, 1.919, 8.337], [5.785, 6.259, 3.708], [2.488, 9.477, 5.049], [2.765, 5.054, 5.229]], "Ga": [[0.077, 8.856, 6.357], [10.146, 2.229, 3.38], [10.625, 4.112, 5.382], [6.529, 8.988, 1.744]], "O": [[8.011, 5.03, 7.668], [0.658, 7.433, 7.636], [10.235, 5.481, 2.222], [1.173, 1.986, 7.551], [3.893, 6.395, 5.257], [6.119, 6.101, 10.244], [10.386, 2.641, 1.535], [2.195, 1.084, 0.958], [8.368, 4.554, 0.125], [7.334, 5.8, 2.714], [10.538, 1.101, 9.947], [4.894, 3.973, 0.207], [8.949, 7.13, 9.35], [0.457, 6.4, 10.572], [4.982, 5.723, 7.682], [7.605, 2.12, 10.242], [10.302, 3.944, 9.327], [8.687, 1.041, 3.407], [8.629, 2.004, 7.51], [10.627, 8.272, 2.233], [9.362, 6.681, 4.362], [3.563, 8.27, 8.413], [6.367, 7.172, 5.172], [5.378, 7.64, 2.513], [4.81, 1.127, 10.013], [8.973, 7.855, 6.698], [5.94, 0.497, 7.679], [4.085, 1.69, 6.701], [9.923, 10.194, 7.498], [1.121, 5.314, 4.666], [9.704, 9.497, 4.914], [9.232, 3.82, 4.167], [6.172, 3.214, 8.163], [10.591, 4.701, 7.074], [4.183, 9.251, 5.763], [6.315, 8.175, 7.77], [3.572, 3.157, 8.917], [5.672, 8.894, 10.609], [6.695, 3.061, 2.34], [4.927, 5.125, 2.575], [4.182, 2.052, 2.117], [2.811, 9.134, 3.276], [7.144, 10.089, 5.695], [1.271, 8.119, 5.016], [8.001, 8.101, 0.701], [1.566, 10.135, 6.491], [2.381, 3.995, 6.599], [0.758, 8.995, 9.897], [0.565, 2.446, 4.882], [1.784, 3.712, 10.645], [3.373, 6.866, 10.693], [3.042, 0.57, 4.547], [0.508, 0.599, 2.837], [3.261, 3.514, 4.42], [2.273, 6.404, 2.558], [7.18, 0.042, 1.178], [2.712, 0.247, 8.993], [9.857, 10.271, 0.982], [7.937, 9.846, 9.171], [7.831, 9.051, 3.155], [6.053, 4.586, 4.849], [2.468, 5.578, 8.669], [3.363, 9.496, 0.869], [5.889, 1.752, 4.535], [5.345, 10.374, 2.894]], "Sn": [[4.153, 9.859, 9.742], [0.635, 6.896, 3.536], [0.859, 0.165, 8.403], [6.596, 4.766, 1.098], [1.861, 7.391, 9.287], [4.759, 7.554, 6.71], [6.798, 1.101, 2.792], [7.984, 0.128, 7.392], [8.34, 3.39, 8.95], [8.537, 0.467, 10.489], [3.467, 2.469, 0.187], [9.666, 6.326, 7.698], [8.034, 8.267, 5.002], [3.346, 0.187, 2.472], [7.058, 7.857, 9.572], [1.521, 3.777, 8.447], [2.334, 2.078, 5.789], [10.599, 4.462, 0.552], [9.703, 9.958, 3.012], [9.992, 8.027, 0.287], [4.977, 3.357, 3.507], [4.284, 5.357, 9.592], [5.219, 0.266, 5.748], [6.298, 4.564, 6.763], [3.491, 7.719, 1.857]]}}, "run_times": ["r²SCAN response to a field in our DFT code, 4 runs (100 to 103 atoms): 24 to 30 s each on one H100."]}